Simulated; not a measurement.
{"formula": "LaGaO3", "space_group": "Pnma", "property": "how the gap and the moments change with volume and pressure", "method": {"name": "a calculation under pressure, starting from the crystal as relaxed in BLYP", "program": "our DFT code", "run_in": "BLYP", "as_run": ["Our DFT code calculated the response to pressure, in BLYP."], "in_general": "The crystal is held at 2% less and more volume, or 1% if its gap is narrow, with its shape and atoms relaxed, in the ground state's own method and magnetic order. The gap is that method's own, and not a hybrid's. No slope counts where the two sides differ widely, as when another band edge or spin state takes over. Our DFT code or VASP gives each cell's forces, stress, moments and levels. Our DFT code relaxes the atoms, and our own scripts do so for VASP, whose stress they correct for its cutoff. They also choose the cells and take differences."}, "notes": ["Our DFT code calculated the response to pressure, in BLYP."], "values": {"gap's_slope_with_the_logarithm_of_the_volume_in_eV": -9.34, "gap's_slope_with_pressure_in_meV_per_GPa": 67.5, "least_direct_gap's_slope_with_the_logarithm_of_the_volume_in_eV": -9.45, "growth_of_the_moments_for_1%_more_volume_in_%": null, "bulk_modulus_under_hydrostatic_pressure_in_GPa": 138}, "structure": {"cell": {"a": 5.675, "b": 7.973, "c": 5.618}, "sites": [["La", "4c", 0.0378, 0.25, 0.4916], ["Ga", "4a", 0, 0, 0], ["O", "4c", -0.0184, 0.25, 0.9213], ["O", "8d", 0.2124, 0.5422, 0.7138]], "relaxed_in": "BLYP", "starting_structure": "a measured one from the Crystallography Open Database"}, "notes_on_the_results": {"notes": ["Under pressure: with 2% less and more volume (steps of 0.02 in ln V), and the shape and atoms relaxed, the pressure changes by +2.90 and −2.63 GPa, which is a bulk modulus of 138 GPa. Each 1% of volume changes a by 0.46%, b by 0.31% and c by 0.23%.", "The BLYP gap changes by +192 meV when squeezed and by −182 meV when stretched, so dE/d ln V is −9.34 eV and dE/dP is 67.5 meV per GPa.", "The least direct gap changes by +193 meV when squeezed and by −185 meV when stretched, so its dE/d ln V is −9.45 eV and its dE/dP is 68.3 meV per GPa."]}, "run_times": {"this_calculation": ["Our DFT code, BLYP relaxation in a fixed cell, 6 runs (20 atoms, 150 k-points): from 4 s (1 step) to 31 s (5 steps) on 16 vCPUs, summing to 85 s.", "Our DFT code, BLYP single point with band energies, 3 runs (20 atoms, 36 k-points, bands at 48 k-points): 10 to 11 s each on 4 vCPUs (AMD EPYC), summing to 31 s.", "Together these used 25 vCPU-minutes."]}}